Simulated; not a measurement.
{"formula": "MgZn2N2", "space_group": "P-3m1", "property": "band gap's change with temperature", "method": {"name": "the non-adiabatic theory of Allen, Heine and Cardona, with r²SCAN's electrons and harmonic phonons from displaced atoms in a supercell, and a learned potential's thermal expansion", "program": "VASP 6.6.1, with our DFT code for the Born charges, the electronic permittivity and the expansion's effect on the gap; UPET 0.3.1 for the learned potentials; phonopy 4.13.0 to test the phonons; and our own scripts for the force constants, the longest polar waves, Fröhlich's estimate and the expansion", "known_error": "In our tests on tetrahedral group IV, III–V and II–VI semiconductors, 12 slopes near 300 K were typically 12% off measurement, mostly too gentle, and 15 zero-point shifts 40% off (most against the values in Miglio et al., arXiv:2011.12765), mostly too large in size, but other crystals may err far more: in LiH the method missed nearly all of the gap's measured fall from 0 to 300 K."}, "notes": ["Each shift, and each change of the cell, is from the static crystal, whose atoms are at rest. A band edge's shift is positive upward in energy. The edges' wave vectors are the ground state's, and a real or warm crystal may order its valleys otherwise. Excitons, spin–orbit coupling and the phonons' anharmonicity are left out.", "The thermal expansion is by the quasi-harmonic approximation to first order, in the learned potential PET-OMAD, on a structure that the potential relaxed and DFT didn't. Its strains are put on the cell that is given, and DFT gives their effect on the gap.", "Such potentials' expansions are typically 10 to 20% off measurement, and sometimes far more, and they often err on which axis expands more.", "The phonons were calculated in one supercell, of 90 atoms and with one wave vector for its electrons, and interpolated to a mesh of 34×34×20, with a correction for longer polar waves.", "A broadening of the levels by 20 meV leaves the polar phonons' part of the slope unsure by about 20%, and usually too steep.", "Fröhlich's binding, αħω, is what the field of the polar phonons alone would give a carrier at its band edge, and is only for comparison. Its mass is the square of the mean of √m over directions and over the edge's bands, a polar phonon's energy from the edge.", "The gap at 300 K is the ground state's gap plus the shift, so it has that gap's error."], "structure": {"cell": {"a": 3.309, "c": 5.73}, "sites": [["Mg", "1a", 0, 0, 0], ["Zn", "2d", "1/3", "2/3", 0.3476], ["N", "2d", "1/3", "2/3", 0.7665]], "relaxed_in": "r²SCAN", "starting_structure": "a calculated one from the Alexandria database"}, "values": {"slope_at_300_K_meV_per_K": -0.47, "zero_point_shift_meV": -199, "shift_at_300_K_meV": -279, "change_from_0_to_300_K_meV": -80, "band_gap_at_300_K_in_r²SCAN_eV": 0.41, "by_vibrations_at_a_fixed_lattice": {"slope_at_300_K_meV_per_K": -0.21, "zero_point_shift_meV": -152, "shift_at_300_K_meV": -180}, "by_thermal_expansion": {"slope_at_300_K_meV_per_K": -0.26, "zero_point_shift_meV": -47, "shift_at_300_K_meV": -99}, "valence_edge_at_a_fixed_lattice": {"at": "Γ", "slope_at_300_K_meV_per_K": 0.1, "zero_point_shift_meV": 94, "shift_at_300_K_meV": 106}, "conduction_edge_at_a_fixed_lattice": {"at": "Γ", "slope_at_300_K_meV_per_K": -0.11, "zero_point_shift_meV": -58, "shift_at_300_K_meV": -73}, "frohlich_coupling": {"hole": 1.5, "electron": 0.51}, "frohlich_binding_meV": {"hole": 89, "electron": 31}, "frohlich_mass_m_e": {"hole": 0.9, "electron": 0.11}, "mean_electronic_permittivity": 7.2, "mean_static_permittivity": 29.3, "mean_polar_phonon_meV": 61, "mean_phonon_meV": 37, "rms_displacement_along_one_axis_pm": {"N": {"0 K": 5.7, "300 K": 8.3}, "Mg": {"0 K": 5.8, "300 K": 10.0}, "Zn": {"0 K": 4.4, "300 K": 9.1}}, "volume_change_in_a_learned_potential_percent": {"0 K": 1.12, "300 K": 2.12}, "axes_change_at_300_K_in_a_learned_potential_percent": {"a": 0.45, "c": 1.21}}, "ground_state": {"method": "r²SCAN", "program": "our DFT code", "energy_above_hull_meV_per_atom": 30, "band_gap_eV": 0.69, "magnetic_order": "none"}, "notes_on_the_results": {"notes": ["A second learned potential, PET-MAD, gives its own expansion, likewise of a structure that it relaxed, which moves the gap by −30 meV at 0 K and −60 meV at 300 K, with a slope of −0.153 meV/K.", "Halving that mesh moves the shifts at 0 and 300 K by 16 and 11 meV, and the slope by 0.04 meV/K.", "In VASP's runs for the vibrations, the gap between the wave vectors of the ground state's edges is 0.71 eV before any shift.", "The remaining notes are on the crystal's structure and ground state.", "At its size, the gap in r²SCAN is typically 20 to 40% too narrow, by our tests, and can be under half the real one."]}, "run_times": {"this_property": ["Our DFT code, r²SCAN single point (5 atoms, 847 k-points): 6 s on 4 vCPUs (AMD EPYC).", "Our DFT code, r²SCAN DFPT permittivity and Born charges with their ground state (5 atoms, 847 k-points, further k-points of its own for the field's response): 12 s on 16 vCPUs (AMD EPYC).", "The learned potential PET-OMAD, relaxation, and quasi-harmonic phonons in supercells (5-atom unit cell): 62 s on 4 vCPUs (AMD EPYC).", "Our DFT code, r²SCAN single point, 7 runs (5 atoms, 847 k-points): 5 to 6 s each on 4 vCPUs (AMD EPYC), summing to 39 s.", "Our DFT code, r²SCAN single point with band energies, 7 runs (5 atoms, 450 k-points, bands at 68 k-points): 6 s each on 4 vCPUs (AMD EPYC), summing to 42 s.", "The learned potential PET-MAD, relaxation, and quasi-harmonic phonons in supercells (5-atom unit cell): 72 s on 4 vCPUs (AMD EPYC)."]}}